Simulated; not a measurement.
{"formula": "Ag8Zn2Sn", "space_group": "C2/m", "property": "optical response and colour of a metal", "method": {"name": "r²SCAN", "program": "dft", "known_error": "In our tests on 21 metals, its reflectance near 633 nm missed the measured one by 4 percentage points in the median, but by 19 to 28 in copper, TiN and AuAl₂, and in an earlier test by 38 in VN."}, "notes": ["The spectrum is that of independent particles, without local fields or spin–orbit coupling. The free electrons' damping isn't calculated, but taken as 0.1 eV. The transitions between bands are smeared by 0.1 eV, and their lifetimes, which would smooth peaks and dips, are left out.", "A reflectance is a flat surface's at normal incidence, and the colour is that of its mirror reflection in daylight. They and ε are means over polarisations. The film is free-standing and has that mean ε, and the sunlight is AM1.5G. The sphere is far smaller than the wavelength, and a value for a range is a mean over photon energy.", "r²SCAN puts the filled d bands of Ag too high, so any transitions from them begin too low, in a true metal by some tenths of an eV.", "The lowest plasmon is taken as the first energy at which ε₁ rises through zero with an ε₂ under 2, or under 5 if that zero is sharp.", "The remaining notes are on the crystal's structure and ground state.", "r²SCAN puts grey tin, the reference for Sn, about 0.1 eV per atom too far below white tin, the metal (against the real difference in Mehl et al., arXiv:2010.07168). So a metal's formation energy can be about 0.1 eV too high for each Sn atom, as our fit to measured intermetallics also finds, with a wide scatter. That changes its energy above the hull only where elemental Sn is a competing phase."], "structure": {"cell": {"a": 7.509, "b": 12.026, "c": 4.787, "beta": 113.21}, "sites": [["Ag", "4g", 0, 0.2307, 0], ["Ag", "4i", 0.4024, 0, 0.1865], ["Ag", "8j", 0.2064, 0.1199, 0.6161], ["Zn", "4h", 0, 0.3106, 0.5], ["Sn", "2a", 0, 0, 0]], "relaxed_in": "r²SCAN", "starting_structure": "a calculated one from the Alexandria database"}, "values": {"unscreened_plasma_energy_of_free_electrons_eV": 6.24, "least_unscreened_plasma_energy_over_polarisations_eV": 6.15, "polarisation_of_plasmon_and_onset": "none, as they are those of the mean ε", "lowest_plasmon_eV": null, "interband_onset_eV": null, "reflectance_percent": {"450 nm": 72, "550 nm": 71, "633 nm": 70, "650 nm": 70}, "permittivity_at_633_nm": {"ε1": -15, "ε2": 19}, "interband_ε2": {"0.5 eV": 68, "0.75 eV": 43, "1 eV": 30, "1.25 eV": 32, "1.5 eV": 26, "2 eV": 18, "3 eV": 6.7, "5 eV": 3.3}, "plasmonic_quality_−ε1/ε2_at_633_nm": 0.77, "colour_CIELAB": {"L*": 87, "a*": -1, "b*": 0, "C*": 1}, "sunlight_absorbed_by_an_opaque_piece_percent": 26, "daylight_through_a_10_nm_film_percent": 23, "width_of_hyperbolic_range_eV": 0.0, "absorption_of_a_small_sphere_in_water_um2_per_um3": {"400 to 700 nm": 15, "700 to 1350 nm": 3.9}, "mean_interband_ε2_from_800_to_2500_nm": 38}, "ground_state": {"method": "r²SCAN", "program": "dft", "energy_above_hull_meV_per_atom": 85, "magnetic_order": "none"}, "notes_on_the_results": {"notes": ["The free electrons' plasma energy is 6.24 eV (6.3 along a, 6.3 along b and 6.1 perpendicular to the ab plane). The mean ε₁ first rises through zero at 7.70 eV, but with an ε₂ of 2.1 that is too damped to count as a plasmon. With such a loss a zero counts only if its width is under a fifth of its energy, and this one's width is more than that energy. The mean ε has no plasmon up to 22 eV.", "The mean ε₂ of the transitions between bands is already over 1 at 0.3 eV, the lowest energy that is looked at, so no onset is given.", "At 633 nm, by axis, ε is −21 + 19i along b, −16 + 19i along c and −6.9 + 19i perpendicular to the bc plane. Depending on the polarisation, the reflectance runs from 61 to 77%, a contrast of 15 points by the unrounded values.", "The absorption of a small sphere of it in water has no strong, clear peak between 0.5 and 5 eV, but rises to 113 μm² per μm³ by 5 eV. The sphere's plasmon needs ε₁ near −3.5 and a small ε₂.", "From 7.48 eV to 8 eV, the highest that is looked at, ε₁ is negative for one polarisation and positive for another. But to count as hyperbolic it has to be larger in size than ε₂ in both, and no such range is 0.05 eV wide. Within that stretch it comes nearest at 7.65 eV, where ε is −0.18 + 2.1i at 23° from a and 0.18 + 2.1i at 46° from c."]}, "run_times": {"this_property": ["r²SCAN single point with independent-particle optics (11 atoms, 324 k-points, 156 bands, k·p interpolation between the k-points): 83 s on 16 vCPUs (Intel Xeon)."]}}